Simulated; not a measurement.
{"formula": "Cu2CdGeSe2S2", "space_group": "C2", "property": "point defect", "of": {"defect": "Cd vacancy"}, "method": {"name": "DD-RSH-CAM supercell at one k-point, with the atoms held where r²SCAN left them after a search in PBEsol, and corrected for its size", "program": "VASP 6.6.1, with our DFT code for the band gap and the permittivities, our DFT code for the step to the valence-band top, and pydefect 0.10.1 for the correction", "known_error": "This sort of defect wasn't checked systematically, but donors' levels deeper than 0.1 eV were 0.4 eV from measured ones on average, and anion vacancies' 0.2 eV. Any check of this hybrid's levels against measurement, here or in the notes, used r²SCAN's step from the supercell's highest filled level to the valence-band top. None was repeated with the hybrid's own step, which is used here. That step is calculated in our DFT code, and is taken to be the same in VASP."}, "notes": ["Those differ slightly, which adds to the error of any difference between the runs, and can by itself fail a check.", "Charges from +2 to −2 were calculated, in a supercell of 48 atoms whose images lie 10.4 Å apart. There, at one mean-value k-point, away from Γ, VASP relaxed 20 defect structures with PBEsol, and then, with r²SCAN, the best at each charge that the defect held. A relaxation stops, often at its first step in the second functional, once it is predicted to gain under 4 meV more in the first or 8 meV in the second, and that gain is counted. One that runs out of steps may have up to 50 meV left. The size correction (after Kumagai and Oba) uses a static permittivity of 11.2 to 11.5 by axis, from our DFT code's perturbation theory with r²SCAN. That functional gives this crystal a direct gap of only 0.44 eV, so the permittivity is a rough one, from a coarse k-mesh that avoids the points of high symmetry.", "At a charge of 0 or above, the vacancy's holes can bond the anions around it in many ways. So further starting structures brought those anions together, or moved one towards the empty site. The most promising new structures, if any, were also relaxed in r²SCAN, and count where it finds them clearly lower. A still lower one isn't ruled out.", "The remaining notes are on the crystal's structure and ground state.", "r²SCAN puts Cu's and Ag's filled d levels too high, so such a compound's gap is typically 0.6 to 1.1 eV too narrow, and can close."], "caution": "Some of these results are doubtful; see the notes after them.", "structure": {"cell": {"a": 12.092, "b": 5.626, "c": 5.64, "beta": 117.02}, "sites": [["Cu", "4c", 0.2505, 0, 0.2798], ["Cd", "2a", 0, 0.4955, 0], ["Ge", "2b", 0, 0.015, 0.5], ["Se", "4c", 0.1381, 0.7775, 0.8663], ["S", "4c", 0.1313, 0.2344, 0.4021]], "relaxed_in": "r²SCAN", "starting_structure": "a calculated one from the Open Quantum Materials Database"}, "values": {"host_band_gap_eV": 1.64, "stable_charges": [0, -1, -2], "further_charges_may_be_stable": true, "transition_levels": [{"charges": "0/-1", "above_valence_band_eV": null, "below_conduction_band_eV": null}, {"charges": "-1/-2", "above_valence_band_eV": null, "below_conduction_band_eV": null}]}, "ground_state": {"method": "r²SCAN", "program": "our DFT code", "energy_above_hull_meV_per_atom": 12, "magnetic_order": "none"}, "notes_on_the_results": {"notes": ["VASP then ran DD-RSH-CAM on five of the defect's structures and on the perfect cell, with the atoms held. Those are the states that were stable in r²SCAN or might become so, and the hybrid hasn't tested any other charge. The valence-band top is the perfect cell's highest level, moved by DD-RSH-CAM's own step from its k-point to the true top, and the gap of 1.6 eV is DD-RSH-CAM's by our DFT code. The step from the perfect cell's highest filled level to the valence-band top is 0.21 eV, by two DD-RSH-CAM runs in our DFT code on r²SCAN's structures: the perfect supercell at its one k-point, and the crystal's own cell on a k-mesh. Having only one k-point shifts that level, usually downwards through the exact exchange, and counting the step from it cancels that error. DD-RSH-CAM's share of exact exchange falls from 100% at short range to 10% at long range, which is the inverse of the crystal's electronic permittivity, and is half way between at 0.4 Å. In our tests DD-RSH-CAM gives Cu₂O its measured gap, but makes those of CuCl, CuBr and CuI 0.5 to 0.8 eV too wide.", "A carrier is widely spread in the hybrid. In so small a cell its exchange with itself and the size correction then make its level too deep, so that isn't settled. In our tests such acceptors came out 0.15 to 0.35 eV deeper than measured.", "As the Fermi level rises through the gap, the defect's charge goes from 0 to −1, then −2. (0/−1) isn't settled: at a charge of 0, a further hole may well be held like the one before it, but this method can't show by how much. (−1/−2) isn't settled, and came out 0.59 eV above the valence-band top and 1.04 eV below the conduction-band bottom. It isn't known whether the defect can turn positive.", "Counting from the valence-band top, the study from r²SCAN's energies, in HSE06's gap of 1.2 eV, has (0/−1) shallow, about 0.052 eV from the valence-band top by a hydrogen-like model; (−1/−2) shallow, about 0.21 eV from the valence-band top by a hydrogen-like model.", "At a charge of −2, its 2 nearest S (at first 2.56 Å away) move about 0.15 Å inwards, and its 2 nearest Se (at first 2.65 Å away) move about 0.25 Å inwards. At a charge of −1, with one unpaired electron and 42% of the atoms' spin on two Se and two Cu, its 2 nearest S (at first 2.56 Å away) move about 0.15 Å inwards, and its 2 nearest Se (at first 2.65 Å away) move about 0.25 Å inwards.", "At a charge of −1 a carrier has a wide orbital, which in so small a cell gains up to 0.19 eV too much by exchange with itself, so it may be bound that much less.", "These further numbers aren't settled. By DD-RSH-CAM's own states, at +2, +1, 0, −1 and −2, (0/−1) lies 0.29 eV inside the valence band. The energy of so spread a hole depends on the cell. At its one k-point, the perfect crystal's highest filled level lies 0.21 eV below the valence-band top, and the hole gains up to 0.19 eV by exchange with itself."]}, "run_times": {"this_property": ["Our DFT code, r²SCAN DFPT permittivity and Born charges with their ground state (8 atoms, 240 k-points, further k-points of its own for the field's response): 2.0 min on 16 vCPUs (AMD EPYC).", "Our DFT code, RPA@r²SCAN dielectric matrix at one q-point with its ground state (8 atoms, 4 k-points, 713 empty bands, 150 eV screening cutoff): 16 s on 16 vCPUs (AMD EPYC).", "Our DFT code, DD-RSH-CAM single point (8 atoms, 5×5×5 k-mesh): 2.5 min on 16 vCPUs (AMD EPYC).", "Our DFT code, DD-RSH-CAM's screened stand-in single point with band energies (8 atoms, 5×5×5 k-mesh, bands at 2 k-points): 4.4 min on 16 vCPUs (AMD EPYC).", "Our DFT code, r²SCAN single point (8 atoms, 60 k-points): 11 s on 4 vCPUs (Intel Xeon 6975P-C).", "Our DFT code, HSE06 single point with band energies (8 atoms, 5×5×5 k-mesh, bands at 2 k-points): 2.0 min on 16 vCPUs (AMD EPYC).", "Our DFT code, r²SCAN single point with band energies (8 atoms, 5×5×5 k-mesh, bands at 4 k-points): 14 s on 4 vCPUs (AMD EPYC).", "Our DFT code, r²SCAN DFPT permittivity and Born charges with their ground state (8 atoms, 48 k-points): 1.8 min on 16 vCPUs (AMD EPYC).", "Our DFT code, r²SCAN DFPT Γ-point phonons with their ground state (8 atoms, 48 k-points): 12 min on 16 vCPUs (AMD EPYC).", "pydefect, finite-size charge corrections, 19 runs: 2 to 3 s each on 4 vCPUs, summing to 43 s.", "Our DFT code, DD-RSH-CAM single point of the perfect supercell for the step to the valence-band top (48 atoms, 1 k-point): 39 s on 16 vCPUs (Intel Xeon).", "Our DFT code, DD-RSH-CAM single point with band edges for the step to the valence-band top (8 atoms, 125 k-points): 44 s on 16 vCPUs (Intel Xeon).", "Its runs, timed or not, include those on the perfect crystal, and the semilocal search for the defect's structures."]}}